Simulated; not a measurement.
{"formula": "La3InTe6", "space_group": "Cmc2_1", "property": "electric field gradients and quadrupole couplings", "method": {"name": "r²SCAN+rVV10", "program": "dft", "known_error": "In our tests on 74 crystals, 83 quadrupole couplings of various elements lay typically 10% from the measured ones, and within 25% four times in five, though small ones can be far off."}, "notes": ["The gradients are for atoms at rest. Vzz is the tensor's principal value of largest size. A coupling is the size of eQVzz/h, for the isotope's tabulated quadrupole moment Q (Stone, IAEA, INDC(NDS)-0833, 2021). A site's number counts its element's sites in the structure's order.", "Spin–orbit coupling is left out, which can move the gradients at and beside In and Te. In our tests it moved some heavy elements' by next to nothing, and Bi's in Bi₂Se₃ by over half.", "The remaining notes are on the crystal's structure and ground state.", "Without spin–orbit coupling, a narrow gap in r²SCAN+rVV10 of a compound of Sb, Te, Hg or Tl can be too wide as well as too narrow.", "With spin–orbit coupling a gap in r²SCAN+rVV10 is usually too narrow, so it needn't be nearer the real one than the gap without."], "caution": "Some of these results are doubtful; see the notes after them.", "structure": {"cell": {"a": 12.537, "b": 15.445, "c": 7.562}, "sites": [["La", "4a", 0, 0.0958, 0], ["La", "8b", 0.1821, 0.4036, 0.1065], ["In", "4a", 0, 0.2958, 0.6412], ["Te", "4a", 0, 0.2768, 0.2763], ["Te", "4a", 0, 0.4641, 0.7958], ["Te", "8b", 0.1628, 0.0369, 0.3014], ["Te", "8b", 0.1744, 0.2316, 0.8321]], "relaxed_in": "r²SCAN+rVV10", "starting_structure": "a calculated one from the Alexandria database"}, "values": {"sites": {"La1": {"Vzz_1e21_V_per_m2": -5.65, "asymmetry": 0.28, "isotope": "139La", "quadrupole_coupling_size_MHz": 28.1, "highest_NQR_line_MHz": 5.98}, "La2": {"Vzz_1e21_V_per_m2": -6.48, "asymmetry": 0.3, "isotope": "139La", "quadrupole_coupling_size_MHz": 32.3, "highest_NQR_line_MHz": 6.86}, "In": {"Vzz_1e21_V_per_m2": 4.87, "asymmetry": 0.83, "Vzz_axis": "along b", "isotope": "115In", "quadrupole_coupling_size_MHz": 90.8, "highest_NQR_line_MHz": 14.3}, "Te1": {"Vzz_1e21_V_per_m2": 40.0, "asymmetry": 0.13}, "Te2": {"Vzz_1e21_V_per_m2": 21.0, "asymmetry": 0.14}, "Te3": {"Vzz_1e21_V_per_m2": 2.69, "asymmetry": 0.95}, "Te4": {"Vzz_1e21_V_per_m2": 30.4, "asymmetry": 0.3}}}, "ground_state": {"method": "r²SCAN+rVV10", "program": "dft", "energy_above_hull_meV_per_atom": 40, "magnetic_order": "none"}, "notes_on_the_results": {"notes": ["By Löwdin's projections, In's p orbital along the axis of Vzz holds 0.56 electrons, and the two across it 0.60 each on average. These counts move charge from anions to cations, so they compare only between sites with like neighbours, and to about 0.03 electron. In our tests an imbalance of under 0.2 electron followed the gradient poorly.", "Where the asymmetry is near 1, Vzz's sign and axis say little.", "The remaining notes are on the crystal's structure and ground state.", "The ground state's band edges weren't searched for again with spin–orbit coupling, so its gap with that may be too wide."]}, "run_times": {"this_property": ["r²SCAN+rVV10 single point with electric field gradients (20 atoms, 54 k-points): 29 s on 16 vCPUs (AMD EPYC).", "r²SCAN+rVV10 single point (20 atoms, 54 k-points): 41 s on 16 vCPUs (AMD EPYC).", "Together these used 19 vCPU-minutes."]}}